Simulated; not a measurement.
{"formula": "Ag2InGaS4", "space_group": "I-4", "property": "point defect", "of": {"defect": "N on S's site"}, "method": {"name": "HSE06 supercell at one k-point, with the atoms held where r²SCAN left them after a search in PBEsol, and corrected for its size", "program": "VASP 6.6.1, with our DFT code for the band gap and the permittivities, and pydefect 0.10.1 for the correction", "known_error": "Only two deep acceptors' levels were checked, which were 0.06 and 0.13 eV deeper than measured."}, "notes": ["Charges from +3 to −1 were calculated, in a supercell of 48 atoms whose images lie 10.7 Å apart. There, at one mean-value k-point, away from Γ, VASP relaxed 16 defect structures with PBEsol, and then, with r²SCAN, the best at each charge that the defect held. A relaxation stops, often at its first step in the second functional, once it is predicted to gain under 4 meV more in the first or 8 meV in the second, and that gain is counted. One that runs out of steps may have up to 50 meV left. The size correction (after Kumagai and Oba) uses a static permittivity of 9.3 to 9.5 by axis.", "Only the nearest neighbours are listed, so longer bonds may be left out.", "The remaining notes are on the crystal's structure and ground state.", "r²SCAN puts Cu's and Ag's filled d levels too high, so such a compound's gap is typically 0.6 to 1.1 eV too narrow, and can close."], "caution": "Some of these results are doubtful; see the notes after them.", "structure": {"cell": {"a": 5.823, "c": 10.873}, "sites": [["Ag", "2a", 0, 0, 0], ["Ag", "2c", 0, 0.5, 0.25], ["In", "2b", 0, 0, 0.5], ["Ga", "2d", 0, 0.5, 0.75], ["S", "8g", 0.2244, 0.2653, 0.6316]], "relaxed_in": "r²SCAN", "starting_structure": "a calculated one from the Materials Project"}, "values": {"host_band_gap_eV": 1.83, "stable_charges": [0, -1], "transition_levels": [{"charges": "0/-1", "above_valence_band_eV": 0.61, "below_conduction_band_eV": 1.22}]}, "ground_state": {"method": "r²SCAN", "program": "our DFT code", "energy_above_hull_meV_per_atom": 0, "magnetic_order": "none"}, "notes_on_the_results": {"notes": ["VASP then ran HSE06 on four of the defect's structures and on the perfect cell, with the atoms held. Those are the states that were stable in r²SCAN or might become so, and the hybrid hasn't tested any other charge. The valence-band top is the perfect cell's highest level, moved by r²SCAN's step from its k-point to the true top, and the gap of 1.8 eV is HSE06's by our DFT code.", "As the Fermi level rises through the gap, the defect's charge goes from 0 to −1. (0/−1) lies 0.61 eV above the valence-band top and 1.22 eV below the conduction-band bottom. No positive state was found to be stable in the gap (though the crossing (+2/0) lies only 0.04 eV inside the valence band).", "Counting from the valence-band top, the study from r²SCAN's energies, in the same gap, has (0/−1) at 0.76 eV.", "At a charge of −1, it has 1 Ga at 1.86 Å, 1 In at 2.09 Å and 2 Ag at 2.24 Å, where S had 1 Ga at 2.29 Å, 1 In at 2.48 Å and 2 Ag at 2.55 to 2.57 Å. At a charge of 0, with one unpaired electron and 49% of the atoms' spin on one N, it has 1 Ga at 1.92 Å, 1 In at 2.14 Å and 2 Ag at 2.19 to 2.22 Å, where S had 1 Ga at 2.29 Å, 1 In at 2.48 Å and 2 Ag at 2.55 to 2.57 Å.", "At a charge of +2, HSE06 leaves a force of 0.7 eV/Å, net of any in the perfect cell, on an atom of a localised state that misses being stable by 0.09 eV, so that state might gain up to some tenths of an eV by relaxing.", "At a charge of 0 and −1 at least one starting structure didn't settle, or rearranged the whole cell, and is left out."]}, "run_times": {"this_property": ["Our DFT code, r²SCAN single point (8 atoms, 4×4×4 k-mesh): 6 s on 4 vCPUs (AMD EPYC).", "Our DFT code, HSE06 single point (8 atoms, 75 k-points): 30 s on 16 vCPUs (AMD EPYC).", "Our DFT code, r²SCAN single point with band energies (8 atoms, 5×5×5 k-mesh, bands at 4 k-points): 7 s on 4 vCPUs (AMD EPYC).", "Our DFT code, r²SCAN DFPT Γ-point phonons, permittivity and Born charges with their ground state (8 atoms, 128 k-points, 9×9×9 k-mesh for the density and further k-points of its own for the field's response): 80 s on 16 vCPUs (AMD EPYC).", "pydefect, finite-size charge corrections, 24 runs: 2 to 4 s each on 4 vCPUs, summing to 59 s.", "Its runs, timed or not, include those on the perfect crystal, and the semilocal search for the defect's structures."]}}